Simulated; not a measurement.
{"material": "amorphous Ge₂₀Te₄₅S₃₅", "nominal_atomic_percent": {"Ge": 20.0, "S": 35.0, "Te": 45.0}, "how_its_cells_were_made": "A learned potential (a NEP) cooled 6 melts of about 100 atoms (starting temperature 1200 K) at 0.7 K/ps, under 0.3 GPa, and another, PET-MAD, annealed them. VASP, in r²SCAN+rVV10 without spin, then relaxed each glass's atoms and volume at 0 K. The melts were cooled under a load, which was chosen to bring six trial glasses near their measured densities. So fast a quench leaves more disorder than a real glass has, and the composition may really crystallise or unmix.", "caution": "Some of these results are doubtful; see the notes after them.", "cell": "Number 5 of 6. One cell's values scatter about the glass's.", "atoms_in_the_cell": {"Ge": 20, "S": 35, "Te": 45}, "structure": {"method": "A learned potential's quench, last relaxed in r²SCAN+rVV10 by our DFT code.", "cubic_cell_side_angstrom": 14.641, "positions_angstrom": {"Ge": [[13.31, 10.37, 11.53], [9.7, 2.34, 13.84], [12.63, 7.52, 3.6], [11.86, 7.2, 11.62], [12.87, 0.51, 10.18], [13.74, 5.8, 1.48], [14.56, 1.15, 13.28], [6.63, 8.33, 9.89], [0.87, 13.03, 11.18], [14.01, 7.72, 8.91], [1.39, 4.37, 14.19], [7.05, 0.45, 12.19], [4.03, 8.63, 11.22], [9.52, 9.57, 11.39], [0.05, 2.39, 2.0], [3.47, 3.37, 9.18], [2.94, 5.39, 11.25], [6.04, 1.12, 8.94], [11.49, 2.36, 8.33], [3.44, 0.9, 6.56]], "S": [[9.28, 0.49, 12.57], [1.92, 3.55, 1.55], [4.71, 5.1, 9.92], [14.59, 0.5, 0.78], [12.93, 3.7, 1.55], [12.62, 0.48, 12.41], [10.51, 4.29, 8.84], [13.96, 13.3, 9.56], [11.88, 7.03, 1.52], [2.16, 7.44, 11.53], [0.01, 11.69, 12.76], [4.63, 9.0, 9.1], [10.64, 8.18, 10.05], [7.13, 14.22, 10.11], [13.63, 2.26, 9.05], [3.28, 3.13, 7.0], [14.52, 9.78, 9.75], [7.73, 10.26, 10.25], [1.56, 4.05, 10.12], [5.58, 0.25, 6.94], [1.98, 14.31, 7.56], [0.36, 6.35, 14.37], [7.72, 3.26, 14.34], [0.04, 6.53, 3.36], [13.43, 6.12, 10.41], [10.92, 3.62, 12.51], [12.93, 8.7, 12.94], [5.86, 7.49, 11.86], [10.78, 0.52, 9.4], [9.11, 8.66, 13.33], [4.22, 1.51, 10.19], [7.05, 3.04, 8.43], [3.4, 4.55, 13.29], [14.47, 3.34, 13.0], [1.62, 0.27, 12.16]], "Te": [[3.85, 10.92, 12.4], [8.66, 3.55, 10.27], [3.56, 7.86, 1.82], [9.51, 4.93, 3.19], [9.92, 12.68, 13.99], [3.37, 1.06, 3.95], [7.7, 8.73, 6.34], [11.06, 11.68, 11.19], [12.58, 10.01, 4.24], [7.91, 12.51, 6.89], [5.6, 5.26, 4.88], [12.29, 8.47, 7.07], [0.82, 12.49, 4.27], [5.14, 8.87, 5.3], [7.69, 6.69, 8.17], [8.8, 0.04, 5.44], [1.7, 9.76, 1.12], [12.18, 12.98, 6.48], [5.68, 4.9, 2.18], [5.57, 13.59, 13.74], [6.05, 0.6, 3.06], [10.62, 1.42, 1.46], [8.74, 14.05, 1.55], [7.71, 6.77, 1.95], [2.65, 12.05, 2.34], [5.72, 8.88, 0.44], [3.13, 12.3, 10.12], [13.03, 11.52, 1.91], [10.83, 10.29, 0.61], [8.07, 4.07, 5.43], [11.22, 2.26, 5.75], [13.44, 3.88, 5.41], [10.36, 11.1, 7.28], [6.3, 2.93, 12.38], [10.08, 6.0, 13.11], [1.38, 8.74, 5.67], [1.92, 11.38, 6.68], [1.63, 7.03, 7.77], [4.64, 0.95, 0.67], [0.17, 1.64, 4.5], [4.71, 11.51, 6.1], [10.84, 13.4, 4.02], [6.8, 10.96, 2.02], [11.03, 6.47, 5.39], [9.16, 9.9, 2.9]]}}, "density": {"method": "The volume that VASP's r²SCAN+rVV10 gave after the learned potential's quench.", "known_error": "It was about 4% under the measured density in 32 chalcogenide glasses and films.", "g_per_cm3": 4.4}, "thermal_conductivity": {"method": "Calculated by the harmonic theory of Allen and Feldman, in r²SCAN+rVV10 without spin, by our plane-wave PAW DFT code. That relaxed the cell's atoms again at its volume, to 0.003 eV/Å, and found its force constants by perturbation theory, at 300 eV and Γ. They were interpolated to 4×4×4 wavevectors, with the long-ranged forces of the Born charges. A mode's diffusivity sums its couplings to the others by the heat flux, and we gave that sum's delta function a Gaussian's standard deviation of 0.43 meV, which is four spacings of the lower half of the modes. The modes have Bose–Einstein statistics, and the structure is frozen at every temperature. Anharmonicity, the long free paths of sound waves, any electrons' heat and a film's interfaces are left out.", "known_error": "It usually reads low, and it failed its check on changes. For about 35 chalcogenide glasses and films at room temperature, it gave a median of about 0.75 of the measured value, and 0.6 to 1.15 for eight in ten. Most bulk selenides read about 0.7, as did Ge₂Sb₂Te₅, the best-measured film, while one laboratory's films and two Te-rich glasses mostly read high. It followed the changes among bulk Ge–Ga–Se glasses, but among like tellurides it did worse than assuming none. Other temperatures are unchecked, and many such glasses soften or crystallise below 600 K.", "at_300_k_w_per_m_k": 0.133, "along_x_y_and_z_at_300_k_w_per_m_k": [0.138, 0.13, 0.131], "by_temperature_w_per_m_k": {"100 K": 0.118, "150 K": 0.126, "200 K": 0.13, "250 K": 0.132, "300 K": 0.133, "400 K": 0.135, "500 K": 0.135, "600 K": 0.136}}, "dielectric_response": {"method": "Perturbation theory in r²SCAN+rVV10 by our DFT code, on one shifted k-point, with the ions' part from the harmonic modes at Γ. One soft mode can dominate that part in a cell.", "known_error": "These weren't checked against measurements, and defect levels in a quenched cell's gap can inflate them. In 99 chalcogenide cells the electronic constant was a median 6% above that of a method in VASP, and the static one 9%. In this cell, the program warned that the k-points may be too few for this response.", "electronic_dielectric_constant": 9.4, "static_dielectric_constant": 15.9, "mean_born_charges_e": {"Ge": 2.76, "S": -1.75, "Te": 0.13}}, "notes_on_the_results": {"caution": ["Some or all of this glass's cells have partly unmixed, into domains about as wide as a cell. So the values can depend on the cell's size, and needn't be a uniform glass's. "]}, "run_times": ["r²SCAN+rVV10 relaxation, perturbation theory with a field and Allen–Feldman sums in our DFT code (100 atoms): 860 s on 16 vCPUs (AMD EPYC)."]}